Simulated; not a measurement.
{"formula": "La3Ga4Ge4", "space_group": "Immm", "property": "optical response and colour of a metal", "method": {"name": "r²SCAN", "program": "dft", "known_error": "In our tests on 21 metals, its reflectance near 633 nm missed the measured one by 4 percentage points in the median, but by 19 to 28 in copper, TiN and AuAl₂, and in an earlier test by 38 in VN."}, "notes": ["The spectrum is that of independent particles, without local fields or spin–orbit coupling. The free electrons' damping isn't calculated, but taken as 0.1 eV. The transitions between bands are smeared by 0.1 eV, and their lifetimes, which would smooth peaks and dips, are left out.", "A reflectance is a flat surface's at normal incidence, and the colour is that of its mirror reflection in daylight. They and ε are means over polarisations. The film is free-standing and has that mean ε, and the sunlight is AM1.5G. The sphere is far smaller than the wavelength, and a value for a range is a mean over photon energy. The dip is the lowest clear local minimum from 390 to 750 nm, and its place is only rough.", "r²SCAN misplaces the f levels of La, so the transitions from or to them are unreliable.", "The lowest plasmon is taken as the first energy at which ε₁ rises through zero with an ε₂ under 2, or under 5 if that zero is sharp. The strongest peak of energy loss can lie far higher. Over 8 eV ε₁ often grazes zero, so the plasmon can be many eV wide, and another zero could have counted. Its energy hasn't been tested against measurement."], "caution": "The crystal's structure or ground state is in some doubt; see the notes after the results.", "structure": {"cell": {"a": 4.186, "b": 4.469, "c": 26.609}, "sites": [["La", "2a", 0, 0, 0], ["La", "4j", 0.5, 0, 0.1434], ["Ga", "4i", 0, 0, 0.2475], ["Ga", "4j", 0.5, 0, 0.4036], ["Ge", "4i", 0, 0, 0.4523], ["Ge", "4j", 0.5, 0, 0.3083]], "relaxed_in": "r²SCAN", "starting_structure": "a calculated one from the Alexandria database"}, "values": {"unscreened_plasma_energy_of_free_electrons_eV": 3.94, "least_unscreened_plasma_energy_over_polarisations_eV": 3.67, "polarisation_of_plasmon_and_onset": "along c", "lowest_plasmon_eV": 13.61, "interband_onset_eV": null, "reflectance_percent": {"450 nm": 51, "550 nm": 56, "633 nm": 60, "650 nm": 61}, "permittivity_at_633_nm": {"ε1": -6.7, "ε2": 20}, "dip_in_reflectance": {"wavelength_nm": 450, "reflectance_percent": 51}, "interband_ε2": {"0.5 eV": 100, "0.75 eV": 58, "1 eV": 42, "1.25 eV": 33, "1.5 eV": 28, "2 eV": 19, "3 eV": 16, "5 eV": 7.4}, "plasmonic_quality_−ε1/ε2_at_633_nm": 0.33, "colour_CIELAB": {"L*": 80, "a*": 0, "b*": 5, "C*": 5}, "sunlight_absorbed_by_an_opaque_piece_percent": 37, "daylight_through_a_10_nm_film_percent": 24, "width_of_hyperbolic_range_eV": 0.0, "absorption_of_a_small_sphere_in_water_um2_per_um3": {"400 to 700 nm": 15, "700 to 1350 nm": 4.4}, "mean_interband_ε2_from_800_to_2500_nm": 47}, "ground_state": {"method": "r²SCAN", "program": "dft", "energy_above_hull_meV_per_atom": 111, "magnetic_order": "none"}, "notes_on_the_results": {"notes": ["The free electrons' plasma energy is 3.94 eV (3.9 along a, 3.7 along b and 4.3 along c). The plasmon is given for light polarised along c, where the crystal conducts best. With the transitions between bands, the lowest plasmon lies at 13.61 eV, where that polarisation's ε₁ rises through zero and ε₂, with the free electrons' part, is 0.26.", "For light polarised along c, the ε₂ of the transitions between bands is already over 1 at 0.3 eV, the lowest energy that is looked at, so no onset is given. A clear window, in which it stays under 1 just above the plasmon, is looked for only where the plasmon lies under 5 eV.", "At 633 nm, by axis, ε is −0.84 + 22i along a, −3.5 + 15i along b and −16 + 24i along c. Depending on the polarisation, it reflects 56% along a, 54% along b and 71% along c, a contrast of 17 points.", "The absorption of a small sphere of it in water has no strong, clear peak between 0.5 and 5 eV, but rises to 66 μm² per μm³ by 5 eV. The sphere's plasmon needs ε₁ near −3.5 and a small ε₂.", "From 2.05 eV to 2.40 eV, ε₁ is negative for one polarisation and positive for another, and that is the widest of several such stretches. But to count as hyperbolic it has to be larger in size than ε₂ in both, and no such range is 0.05 eV wide. Within that stretch it comes nearest at 2.24 eV, where ε is 2.7 + 20i along a, −0.36 + 16i along b and −10 + 15i along c.", "The remaining notes are on the crystal's structure and ground state.", "Another structure of this formula, one from Alexandria in space group P2/m, lies 100 meV per atom below the crystal."]}, "run_times": {"this_property": ["r²SCAN single point with independent-particle optics (11 atoms, 256 k-points, 128-point k-mesh for the optics, 180 bands, k·p interpolation between the k-points): 3.6 min on 4 vCPUs (Intel Xeon)."]}}